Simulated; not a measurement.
{"formula": "CeTe3", "space_group": "Cmcm", "property": "electric field gradients and quadrupole couplings", "method": {"name": "r²SCAN+rVV10", "program": "dft", "known_error": "In our tests on 74 crystals, none a known magnet or with a U, 83 quadrupole couplings lay typically 10% from the measured ones, but small ones can be far off, and in four salts with nearly degenerate d orbitals Fe's Mössbauer splittings were mostly 1.6 to 3 times too large."}, "notes": ["Spin–orbit coupling is left out, which can move the gradients at and beside Ce and Te. In our tests it moved some heavy elements' by next to nothing, and Bi's in Bi₂Se₃ by over half.", "The gradients are those of the magnetic state, whose order, uneven filling of the orbitals or slight distortion can give a site a gradient or an asymmetry that the structure's symmetry forbids.", "The remaining notes are on the crystal's structure and ground state.", "r²SCAN leaves the 4f electron of trivalent Ce at the Fermi level, which can make an insulator a metal. A partly filled 4f shell has several states in r²SCAN, and a calculation can end in one that is up to 0.1 eV per atom above the lowest.", "r²SCAN+rVV10 can give a metal moments that are too large, or that the real one lacks, and can choose the wrong order."], "caution": "Some of these results are doubtful; see the notes after them.", "structure": {"cell": {"a": 4.421, "b": 25.991, "c": 4.361}, "sites": [["Ce", "4c", 0, 0.1688, 0.25], ["Te", "4c", 0, 0.2957, 0.25], ["Te", "4c", 0, 0.5719, 0.25], ["Te", "4c", 0, 0.9285, 0.25]], "relaxed_in": "r²SCAN+rVV10", "starting_structure": "a calculated one from the Materials Project"}, "values": {"sites": null}, "ground_state": {"method": "r²SCAN+rVV10", "program": "dft", "energy_above_hull_meV_per_atom": 23, "magnetic_order": "ferromagnetic", "kind_of_order_is_decided_in_this_method": false}, "notes_on_the_results": {"notes": ["The gradients are for atoms at rest. Vzz is the tensor's principal value of largest size, in 10²¹ V/m², and η its asymmetry. A site's number counts its element's sites in the structure's order. None is given as a value, since a gradient at Te didn't settle.", "The gradient at Te1 didn't settle, since its Vzz of about +4.59 changes by 3.89 on a coarser mesh of k-points.", "At Te2, Vzz = −57.8 along b and η = 0.08.", "At Te3, Vzz = −55.7 along b and η = 0.15.", "By Löwdin's projections, Te2's p orbital along the axis of Vzz holds 1.66 electrons, and the two across it 1.22 each on average; Te3's p orbital along the axis of Vzz holds 1.66 electrons, and the two across it 1.22 each on average. These counts move charge from anions to cations, so they compare only between sites with like neighbours, and to about 0.03 electron. In our tests such counts followed large changes of a gradient, but not always those of about 10%.", "Vzz at other sites: Ce −12.2. Vzz at Ce is unsure, since the f shell may be partly filled, and this calculation can't be relied on for which of its orbitals are filled.", "At another element's site that isn't called unsure, a coarser mesh of k-points may change the gradient by up to a quarter, or by 0.04 × 10²¹ V/m² where it is small.", "The remaining notes are on the crystal's structure and ground state.", "The crystal lies 23 meV per atom above another structure of this formula, one from the Materials Project in space group Cmcm, which starts out like this one and relaxes to a lower minimum.", "The magnetic order is undecided, since the lowest states are too close to rank with confidence.", "The magnetic order is in doubt, since the runs that ranked the orders may have filled the orbitals differently.", "An earlier run with moments ended about 25 meV per atom below the ground state that is given, in a state of the electrons that the final runs didn't find again. So the crystal's energy is probably too high by about that, and the differences between its magnetic orders are in doubt."]}, "run_times": {"this_property": ["r²SCAN+rVV10 single point with electric field gradients, 2 runs (8 atoms, spin-polarised): 2.3 min (768 k-points) and 3.9 min (1,568 k-points) on 16 vCPUs (AMD EPYC).", "r²SCAN+rVV10 single point (8 atoms, 495 k-points, spin-polarised): 2.1 min on 16 vCPUs (AMD EPYC).", "Together these used 2.2 vCPU-hours."]}}